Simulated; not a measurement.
{"property": "core-level binding energies and their shifts (XPS)", "surface": "Si(100)-(2×1), with one F on each dimer atom", "species": "CO (carbon monoxide), after a reaction on the surface. Its C is bonded to 2 Si of the surface. It has gone into one of the slab's bonds. Within the slab 1 Si–Si bond opened.", "structure_from": "r²SCAN+rVV10 in our DFT code relaxed it, after a search with a learned potential. That search was for the whole adsorbate and met this product on the way, so other products may lie lower, and the barrier to it wasn't calculated. In that functional it lies at -0.45 eV from the clean slab and the free adsorbate.", "series": ["Core levels of the products of the adsorption of light diatomic gases on Si(100)-(2×1), with one F on each dimer atom, changing the molecule", "Core levels of the products of the adsorption of CO on Si(100), changing how the surface is ended"], "slab": "The slab was cut from the bulk crystal, with 7 atomic layers and an H-capped back. The lowest 2 layers and their H are held. Here its cell has 56 Si, 16 H, 8 F, C and O in all, on 1.18 nm², which makes 0.85 of the added species per nm².", "definition": "A binding energy is the energy that takes one electron out of that atom's core shell, with the other electrons relaxed and the nuclei held, as in the main line of an X-ray photoelectron spectrum (XPS). It counts from the clean face's vacuum level, with the substrate's own lines held where they are on the clean face, as spectra are aligned in practice. A measured spectrum counts from the sample's Fermi level, and so lies several eV lower, so it's the distances between the lines here, the substrate's included, that compare with one. A shift is this line less the other, so that a positive one is a higher binding energy. Its initial-state part is the change in the depth of the shell's Kohn–Sham level without a hole, and its final-state part is the rest, which is negative where the hole is better screened. Satellites, multiplets and vibrations are left out.", "method": "Plane-wave PAW DFT in VASP 6.6.1, in r²SCAN, HSE06 and PBEsol, all on that one structure, with a cutoff of 450 eV, real-space projectors, Gaussian smearing of 0.05 eV, a shifted 2×2 mesh, and the Coulomb kernel cut off across the vacuum. The PAW files are Si_GW, H, F, C and O. Each energy is the difference of two self-consistent total energies, with and without the hole (ΔSCF). The hole is spherical and has no spin, and the rest of the core is frozen. The runs have no spin. The electron leaves the slab. Our own classical correction turns the thin slab, with a hole in every cell, into a thick solid with one hole. It treats the hole as a charge in a layered dielectric (after Komsa and Pasquarello, Phys. Rev. Lett. 110, 095505, 2013), whose permittivity is the slab's own answer to a field in r²SCAN. With a hole the bands' fillings are held, with few or no empty bands, so VASP's warnings of too few bands and of their order are expected. The energy is minimised until a step gains under 3 meV, or for at most 16 steps (twice, if those still gain over 30), in PBEsol from the ground state's orbitals, and then in each other functional from the last one's. That aims at the state which grows out of the ground state, though where the hole pulls an empty level down, electrons can drift into it. HSE06 took one point of that mesh, plus r²SCAN's change from there to the whole mesh. Charges are Bader's, from critic2, and count the hole's own. They're only a rough guide to a shift, since a hole makes its atom's basin swell, and the border between two atoms of one element moves easily. So a species' gain of Bader electrons overstates what the hole draws from the slab, most of all where its atom is bonded to the surface. A bond here is a distance within about 0.4 Å of the sum of two covalent radii.", "scale": "The calculation gives only differences, so each functional is made to match one measured line of each element, which no shift depends on: C 1s at 290.84 eV in CH4 gas (as given by Wang and Chong, 2025); O 1s at 539.9 eV in H2O gas (as given by Ozaki et al., 2016); Si 2p3/2 at 107.1 eV in SiH4 gas (our estimate from the 107.3 eV that Ozaki et al., 2016 give for Si 2p, which we take for the doublet's centre).", "known_errors": "Our lab check was on bare and ended faces of Si, Ge, diamond and SiC, small organic molecules on Si and Ge, and bare III–V faces. r²SCAN missed 31 measured shifts between two lines of one element in one sample by 0.12 eV on average, or 25% of their mean size (HSE06 by 0.12 eV and PBEsol by 0.14 eV), and by 0.6 at most, and had the right sign in 24 of the 25 of 0.2 eV or more. It missed 6 distances between lines of unlike elements by 0.17 eV on average, or 0.06% (HSE06 by 0.16 eV and PBEsol by 0.24 eV), and by 0.3 at most. In a change of those from one species or surface to another it missed by 0.23 eV, or 25% of the changes' mean size. That met our own marks. On the molecules by which we chose the PAW files, r²SCAN's shifts differed on average from those of all-electron PySCF, whose whole core relaxes, by 0.05 eV for C (1%; 10 molecules; 0.03 eV in the final-state part alone), 0.03 eV for O (2%; 8 molecules; 0.05 eV in the final-state part alone) and 0.18 eV for Si (7%; 6 molecules; 0.11 eV in the final-state part alone). In tests on a few insulators and semiconductors, a line moved by 0.03 eV on average and 0.16 at most with the holes twice as far apart, at the same coverage (21 holes, in PBEsol); by 0.03 eV on average and 0.10 at most with a thicker slab (9 holes, in PBEsol); by 0.01 eV on average and 0.08 at most with a finer k-mesh (15 holes, in PBEsol); by 0.03 eV on average and 0.13 at most with a cutoff of 600 eV and exact projectors (9 holes, in r²SCAN). No shift of a surface species from a free molecule was checked against measurements, and such a one also has the error of the face's vacuum level. The lines are for this coverage, and include the field of the species in the other cells. In three PBEsol tests outside metals, a quarter of the coverage moved a line by 0.14 to 0.37 eV, or 14 to 27% of the species' change to the vacuum level. A line also depends on its structure: bonds 0.02 Å shorter moved one molecule's Hf 4f by 0.22 eV.", "substrate": {"about": "Its own lines are of a hole on one atom near the clean slab's middle, which is only 6 Å under its outermost atoms, moved by their initial-state shifts to the mean of that element's atoms there.", "binding_energy_eV": {"Si 2p3/2": {"r²SCAN": 105.54, "HSE06": 105.72, "PBEsol": 105.63}}, "standard_deviation_of_those_atoms'_levels_in_r²SCAN_eV": {"Si": 0.11}, "electronic_permittivity_in_the_slab's_middle_in_r²SCAN": 11.2, "change_of_the_vacuum_level_from_the_clean_face's_in_r²SCAN_eV": 0.21}, "lines": [{"line": "C 1s", "atom": "C1", "which_is": "C in CO, bonded to O, and to 2 Si of the surface", "atoms_like_it_with_itself": 1, "bond_lengths_ang": {"O": [1.21], "surface Si": [1.95, 1.95]}, "height_over_the_clean_face's_outermost_heavy_atom_ang": -0.5, "doubt": "Its energy was slow to settle, probably as electrons drifted into a level that the hole pulls down. So every functional's value may include some or all of that transfer, and a measured line may be split, or lie higher. ", "binding_energy_eV": {"r²SCAN": 291.65, "HSE06": 291.94, "PBEsol": 291.67}, "shifts": [{"from": "free CO's C bonded to O", "eV": {"r²SCAN": -4.69, "HSE06": -4.57, "PBEsol": -4.72}, "initial-state_part_in_r²SCAN_eV": 0.83, "final-state_part_in_r²SCAN_eV": -5.52}], "in_r²SCAN": {"bader_charge_without_and_with_the_hole_e": [-0.18, -0.63], "species'_gain_of_bader_electrons_with_the_hole": 0.76, "correction_for_the_hole's_images_already_included_eV": 2.38}}, {"line": "O 1s", "atom": "O2", "which_is": "O in CO, bonded to C", "atoms_like_it_with_itself": 1, "bond_lengths_ang": {"C": [1.21]}, "height_over_the_clean_face's_outermost_heavy_atom_ang": 0.8, "doubt": "Its energy was slow to settle, probably as electrons drifted into a level that the hole pulls down. So every functional's value may include some or all of that transfer, and a measured line may be split, or lie higher. ", "binding_energy_eV": {"r²SCAN": 536.98, "HSE06": 537.08, "PBEsol": 536.99}, "shifts": [{"from": "free CO's O bonded to C", "eV": {"r²SCAN": -5.67, "HSE06": -5.52, "PBEsol": -5.75}, "initial-state_part_in_r²SCAN_eV": -0.86, "final-state_part_in_r²SCAN_eV": -4.81}], "in_r²SCAN": {"bader_charge_without_and_with_the_hole_e": [-1.04, -0.65], "species'_gain_of_bader_electrons_with_the_hole": 0.75, "correction_for_the_hole's_images_already_included_eV": 2.44}}, {"line": "Si 2p3/2", "atom": "Si3", "which_is": "surface Si bonded to F and 2 Si, and to C of the species", "atoms_like_it_with_itself": 2, "bond_lengths_ang": {"F": [1.6], "Si": [2.35, 2.35], "species C": [1.95]}, "height_over_the_clean_face's_outermost_heavy_atom_ang": -1.4, "binding_energy_eV": {"r²SCAN": 106.7, "HSE06": 106.87, "PBEsol": 106.66}, "shifts": [{"from": "the substrate's own line", "eV": {"r²SCAN": 1.16, "HSE06": 1.15, "PBEsol": 1.03}, "initial-state_part_in_r²SCAN_eV": 0.6, "final-state_part_in_r²SCAN_eV": 0.56}], "in_r²SCAN": {"bader_charge_without_and_with_the_hole_e": [1.35, 0.35], "correction_for_the_hole's_images_already_included_eV": 2.33}}], "agreement_of_the_functionals": {"shifts_whose_sign_they_agree_on": 3, "shifts_whose_sign_they_disagree_on": 0, "their_mean_span": "0.17 eV, or 4% of the shifts' mean size"}, "clean_face's_top_atoms'_binding_energies_in_r²SCAN_eV": ["Si bonded to F and 3 Si, 1.5 Å deep: 106.64", "Si bonded to 4 Si, 2.7 Å deep: 105.44"], "structure": {"about": "In Å, with z along the outward normal. The atoms with lines are numbered, and the rest of the species and the slab's nearest atoms follow.", "cell_ang": [[10.872, 0.0, 0.0], [0.0, 10.872, 0.0], [0.0, 0.0, 22.0]], "atoms": ["C1 0.00 0.00 0.00", "O2 -0.01 -0.01 1.21", "Si3 1.21 -1.21 -0.94", "F 2.05 -2.04 0.13", "Si -1.20 1.21 -0.95", "Si -0.05 -2.68 -2.27", "Si 2.69 0.05 -2.27", "F -2.04 2.05 0.13", "Si -2.68 -0.05 -2.27", "Si 0.06 2.69 -2.27"]}, "run_times": ["the ground state of a slab in VASP, in PBEsol and then r²SCAN, with its answer to a field (82 atoms): 643 s on 16 vCPUs (AMD EPYC).", "the ground state of a slab in VASP, in PBEsol and then r²SCAN and then HSE06 (82 atoms): 421 s on 16 vCPUs (AMD EPYC).", "a core hole of a slab in VASP, in PBEsol and then r²SCAN, 3 runs (82 atoms): 274 to 329 s each on 16 vCPUs (AMD EPYC, Intel Xeon).", "a core hole of a slab in VASP, in PBEsol and then r²SCAN and then HSE06, 3 runs (82 atoms): 355 to 473 s each on 16 vCPUs (AMD EPYC)."]}